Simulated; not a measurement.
{"property": "XPS core-level shifts at a defect", "host": "zinc-blende GaP", "formula": "GaP", "space_group": "F-43m", "defect": "an interstitial P", "symbol": "P_i(-1)", "charge": -1, "series": ["Core-level shifts of the host's atoms around native defects in zinc-blende GaP"], "method": "Every value is calculated by DFT, and not measured, in the plane-wave PAW program VASP 6.6.1. The cell has 216 sites, on a lattice from r²SCAN in our DFT code, with one mean-value k-point, a cutoff of 410 eV, a finer grid for the density than usual and the PAW files Ga_GW and P_GW. The Ga that gets a hole has Ga_d_GW instead, whose d shell is in the valence, both with the hole and without, but not in the relaxation or the table of atoms. The start is the lowest state of this charge in an earlier search of many sites, shapes and spins, in r²SCAN and HSE06. Its relaxation is in the meta-GGA r²SCAN, as a closed shell. That state's bonds, charges and core levels are used to choose at most three atoms, within 5.5 Å of the defect. On that structure, r²SCAN, the screened hybrid HSE06 and the GGA PBEsol give each one's binding energy as the difference of two total energies (ΔSCF), without and with a whole core hole. Its electron leaves the cell, the valence electrons relax, and the atoms and the other core electrons are held. The hole has no spin, and there is no spin–orbit coupling. Such an energy holds a constant of the PAW file, so only its shift is given, from a reference in the same supercell. Our own code aligns each cell with the perfect one by its far atoms' core levels, and takes out the potential of a charged defect's images, as Kumagai and Oba's point charges (Phys. Rev. B 89, 195205) in the crystal's calculated static permittivity. Bader charges are from critic2, with the smooth valence density summed in the whole density's basins, so they can differ from all-electron ones. The warm-ups start from neutral atoms' density, which in a charged cell draws a harmless warning from VASP's mixer (BRMIX).", "definitions": "A positive shift is to a higher binding energy. It's that between two peaks of one sample, with one Fermi level, in the limit of few defects. A defect that moves the Fermi level also moves all the peaks together, which isn't counted. A charged defect's own potential is counted, with no screening by free carriers or by a nearby defect of the other sign. The initial-state part is from the Kohn–Sham core level in the ground state, and the screening part is the rest, which is negative where the electrons screen the hole better than at the reference. The final state is the one that an SCF with a closed shell reached, and there are no satellites, widths or intensities. Few atoms lie beside a dilute defect, so a shift doesn't show that its peak could be seen. A small v is a vacancy.", "lab_check": "This method missed its lab check, whose mark was a mean miss of 25%. On 36 shifts of a host's atom with one or two known bonds changed, r²SCAN's mean miss was 0.63 eV, or 56% of the measured shifts' mean size (59% in HSE06 and 52% in PBEsol). Of the 34 that were measured at 0.3 eV or more, it gave 33 the right sign and 1 almost no shift, but it gave the smaller shift of Si–H in silicon the wrong sign. All are lines of O, C, Si, Ge or As, so no metal's line was checked, and none was measured at a lone defect in a bulk crystal. They are of the same bond at a surface, at an interface or in a film, where its strain, screening and charge differ. Our shift was too large in 13 of the 14 where our defect was charged (mostly O–H), and too small in 15 of the 22 where it was neutral. On 6 shifts between two forms of a guest, mostly in heavily doped or implanted samples, r²SCAN's mean miss was 2.55 eV (89%), with every sign right. Most of that miss is from two shifts in SiO₂ between forms of opposite charge, which it made about 2.5 times too large.", "known_error": "In our tests in r²SCAN, a cell about twice as large moved 35 shifts at 16 charged defects by a mean 0.02 eV (1.5% of their mean size) and at most 0.08, and 12 shifts at 6 neutral ones by a mean 0.04 eV (6%) and at most 0.15, at a deep defect in silicon. A cutoff of 600 eV with harder PAW files for the light elements moved 20 shifts by a mean 0.01 eV (0.7%). Like atoms' core levels in the perfect cells differ by up to 0.04 eV, and mostly by under 0.01, so a shift of under 0.1 eV means little. Searching 47 defects again, with three times the random moves, found a state that was over 0.1 eV lower at 5 of their 154 stable charges (3%), all in oxides.", "notes": ["With one k-point, atoms that should be alike beside a deep defect in silicon can differ in their places and shifts, and the most shifted of them is the one given. This host has shown the same error.", "In our tests on a few gas molecules, the frozen core of this PAW file for P made P 2p shifts about 8% larger than all-electron ΔSCF's in PySCF."], "lines": [{"line": "P 2p", "atom": "P1", "which": "part of the defect itself, on no site of P's own or sharing one", "neighbours_in_r²SCAN": "1 P at 2.12 Å and 2 Ga at 2.25 to 2.29 Å", "Bader_charge_in_r²SCAN_e": -0.59, "against": "the line of P in the perfect crystal", "shift_eV": {"r²SCAN": -1.36, "HSE06": -1.39, "PBEsol": -1.22}, "agreement_between_methods": "The three methods agree on the sign. They span 0.17 eV, or 13% of their mean size.", "parts_in_r²SCAN_eV": {"initial_state": -1.33, "screening": -0.03}, "alignment_and_images_included_in_r²SCAN_eV": -0.16, "reference_sites_in_r²SCAN": [{"neighbours": "4 Ga at 2.36 Å", "Bader_charge_e": -0.8}]}, {"line": "Ga 2p", "atom": "Ga3", "which": "of the Ga at and around the defect, the one with the largest initial-state shift, which is on or near a site of its own, 2.2 Å from the nearest part of the defect", "neighbours_in_r²SCAN": "4 P at 2.25 to 2.38 Å", "Bader_charge_in_r²SCAN_e": 0.76, "against": "the line of Ga in the perfect crystal", "shift_eV": {"r²SCAN": -0.65, "HSE06": -0.66, "PBEsol": -0.6}, "agreement_between_methods": "The three methods agree on the sign. They span 0.06 eV, or 9% of their mean size.", "parts_in_r²SCAN_eV": {"initial_state": -0.53, "screening": -0.12}, "alignment_and_images_included_in_r²SCAN_eV": -0.15, "reference_sites_in_r²SCAN": [{"neighbours": "4 P at 2.36 Å", "Bader_charge_e": 0.8}]}], "structure_in_r²SCAN": {"shape": "One P lies between the sites, with 1 P at 2.12 Å and 2 Ga at 2.25 to 2.29 Å. One P lies between the sites, with 1 P at 2.12 Å and 2 Ga at 2.25 to 2.29 Å. A 4-fold site of P is empty, 1.16 Å from the P and 1.15 Å from the P. Those two atoms are 2.12 Å apart.", "largest_force_eV_per_Å": 0.03, "triplet_above_the_closed_shell_at_this_structure_and_k_point_eV": 1.35, "primitive_cell_Å": ["2.7260 -2.7260 0.0000", "-2.7260 0.0000 -2.7260", "2.7260 2.7260 0.0000"], "supercell_matrix": [[-3, -6, -3], [-3, 0, 3], [-3, 0, -3]], "nearest_image_Å": 16.4}, "run_times": ["r²SCAN relaxation in VASP, with core levels and a triplet's single point (217 atoms): 1,771 s on 16 vCPUs (AMD EPYC).", "r²SCAN relaxation of the perfect cell in VASP, with core levels (216 atoms): 505 s on 16 vCPUs (AMD EPYC).", "r²SCAN single point in VASP, and its Bader charges in critic2, 2 runs (216 to 217 atoms): 823 to 1,024 s each on 16 vCPUs (AMD EPYC, Intel Xeon).", "r²SCAN single points without a core hole and with each, in VASP, from a semilocal warm-up, 4 runs (216 to 217 atoms): 713 to 1,432 s each on 16 vCPUs (AMD EPYC, Intel Xeon).", "HSE06 single point without a core hole, in VASP, from a semilocal warm-up, 4 runs (216 to 217 atoms): 2,041 to 2,588 s each on 16 vCPUs (AMD EPYC).", "HSE06 single point with a core hole, in VASP, from a semilocal warm-up, 4 runs (216 to 217 atoms): 1,732 to 2,580 s each on 16 vCPUs (AMD EPYC).", "PBEsol single points without a core hole and with each, in VASP, from a semilocal warm-up, 4 runs (216 to 217 atoms): 366 to 544 s each on 16 vCPUs (AMD EPYC, Intel Xeon).", "PBEsol single point without a core hole, in VASP, from a semilocal warm-up (216 atoms): 176 s on 16 vCPUs (Intel Xeon)."]}